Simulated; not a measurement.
{"formula": "Rb2UBr6", "space_group": "Fm-3m", "property": "relaxed structure and formation energy", "method": {"name": "r²SCAN+U (U = 1 eV on uranium)", "program": "dft", "known_error": "On oxides and halides of Ce and uranium in our tests, it missed measured formation enthalpies by 0.04 eV per atom on average."}, "notes": ["A learned potential took the relaxation's first steps, and DFT finished it. No distortion of lower symmetry was looked for, except any that an order of spins or orbitals brings, so the crystal may be unstable against one.", "The values with spin–orbit coupling rest on a further run, with no atom moved and the spins started along c. All the others leave it out.", "The hull is built from a list of measured and predicted phases of these elements, in the same method. Most of those were relaxed by a learned potential and then loosely by DFT, which in a few left the potential's cell as it was.", "The energies of the metals with a U, and of O₂, F₂ and Cl₂, each have a shift that is fitted to measured formation enthalpies.", "The formation energy is relative to bcc Rb, uranium's fitted energy and solid Br₂.", "A real form can lie above another if it is made at high pressure or temperature. DFT can also misrank two forms, as r²SCAN puts rutile above anatase, and hcp Co above bcc.", "The moments on uranium are the spins alone, without the orbital moment, which opposes the spin and is usually as large or larger. The real moments on uranium, and their order, may be quite different, or they may vanish.", "Uranium has no stable isotope, so this crystal is radioactive.", "The formation energy isn't corrected for spin–orbit coupling.", "In our tests on UO₂, CeO₂ and CeF₃, the gap in r²SCAN+U was about 1 to 3 eV too narrow (against the measured gaps in Chen and Kaltsoyannis, J. Phys. Chem. C 126, 11426, 2022; Lukens et al., Chemical Science, 2023; and Itoh et al., Journal of Luminescence, 2009).", "With spin–orbit coupling a gap in r²SCAN+U is usually too narrow, so it needn't be nearer the real one than the gap without.", "r²SCAN+U can choose the wrong magnetic order, or give one to a crystal that really has none.", "With a U, an order of the f orbitals can distort a crystal far more than it really does."], "caution": "Some of these results are doubtful; see the notes after them.", "values": {"formation_energy_eV_per_atom": -1.848, "energy_above_hull_meV_per_atom": 11, "band_gap_eV": 1.67, "gap_is_direct": false, "least_direct_gap_eV": 1.8, "density_g_per_cm3": 4.38, "volume_Å3_per_atom": 37.42, "magnetic_order": "ferromagnetic", "kind_of_order_is_decided_in_this_method": false, "net_moment_μB_per_formula_unit": 2.0, "band_gap_with_spin_orbit_eV": 1.55, "dimensions_of_bonding": 3, "is_polar": false, "nearest_neighbours_Å": {"U–Br": 2.78, "Rb–Br": 3.9}, "neighbours": {"Rb": "12 Br at 3.90 Å [RbBr₁₂ cuboctahedron]", "U": "6 Br at 2.78 Å [UBr₆ octahedron]", "Br": "1 U at 2.78 Å and 4 Rb at 3.90 Å"}, "lowest_mixture_of_other_formulas": [{"formula": "RbUBr6", "space_group": "C2/c", "share_of_atoms": 0.444, "formation_energy_eV_per_atom": -1.597, "structure_is_by_analogy": true}, {"formula": "Rb2UBr5", "space_group": "Pnma", "share_of_atoms": 0.444, "formation_energy_eV_per_atom": -1.958, "structure_is_from": "the Materials Project"}, {"formula": "RbBr", "space_group": "Fm-3m", "share_of_atoms": 0.111, "formation_energy_eV_per_atom": -1.989, "structure_is_from": "the Materials Project"}], "energy_above_that_mixture_meV_per_atom": -47}, "structure": {"cell": {"a": 11.044}, "sites": [["Rb", "8c", 0.25, 0.25, 0.25], ["U", "4a", 0, 0, 0], ["Br", "24e", 0.2517, 0, 0]], "relaxed_in": "r²SCAN+U (U = 1 eV on uranium)", "before_relaxation": {"source": "a calculated one from the Materials Project", "space_group": "I4/mmm", "cell": {"a": 7.809, "c": 10.955}, "sites": [["Rb", "4d", 0, 0.5, 0.25], ["U", "2a", 0, 0, 0], ["Br", "4e", 0, 0, 0.2515], ["Br", "8h", 0.2515, 0.2515, 0]]}}, "notes_on_the_results": {"notes": ["Another state ties with parallel spins, which are shown by convention.", "The crystal's relaxation began in space group I4/mmm with 9 atoms in the primitive cell, and ended within 0.03 Å of the higher symmetry of space group Fm-3m.", "The crystal lies 11 meV per atom above another structure of this formula, one from Alexandria in space group P2_1/c. That structure has a formation energy of −1.859 eV per atom and 39.2 Å³ per atom, and is listed with 18 atoms in its primitive cell. On its own mesh of k-points, that structure's gap is 1.8 eV in r²SCAN+U (a full calculation may find another magnetic order, and a gap that differs by about 1 eV).", "The relaxed crystal is itself among the listed phases, and the Materials Project or the COD lists a sample in that entry's space group, which needn't be the relaxed crystal's.", "The magnetic order is undecided, since the lowest states are too close to rank with confidence. The spins lie 7.8 Å or more apart and hardly couple, so they would be paramagnetic at all but the lowest temperatures.", "The gap depends on the order: in r²SCAN+U and on the same k-points, another state, with opposed spins and no net moment, has a gap that is 0.11 eV wider.", "An order of the f orbitals strains the crystal by up to 0.5% and shifts atoms by up to 0.03 Å, which is averaged out in the structure that is given.", "Occupations of the f shells' natural orbitals, out of 1 for each spin, with U = 1 eV on uranium: U, majority 1.00 × 2, 0.16 × 2, 0.07, 0.04 × 2 and minority 0.09 × 3, 0.04 × 2, 0.03, 0.00. These 5f orbitals are found without spin–orbit coupling, which would mix them, so the real states are combinations of them.", "The electrons with a U may settle in several states, and this is the lowest that a search found in this cell. The orbitals with a U have less symmetry than the starting structure, and the atoms were free to follow.", "Both edges of the gap belong to the majority spin. The least direct gap within one spin lies at L."]}, "run_times": {"relaxation_and_ground_state": ["r²SCAN+U single point, 14 runs: from 9 s (9 atoms, 16 k-points, spin-polarised, light settings) to 35 s (18 atoms, 18 k-points, spin-polarised, light settings) on 4 vCPUs (AMD EPYC), summing to 4.3 min.", "r²SCAN+U search for the lowest filling of the orbitals, 3 runs (9 atoms, 2×2×2 k-mesh, spin-polarised, light settings): 11 to 74 s each on 4 vCPUs (AMD EPYC), summing to 2.0 min.", "r²SCAN+U relaxation (9 atoms, 3×3×3 k-mesh, spin-polarised, 10 steps): 2.2 min on 4 vCPUs (AMD EPYC).", "r²SCAN+U relaxation, 4 runs (spin-polarised): from 44 s (9 atoms, 5×5×5 k-mesh, 2 steps) to 58 s (18 atoms, 64 k-points, 2 steps) on 16 vCPUs (AMD EPYC), summing to 3.3 min.", "r²SCAN+U single point with band energies, 2 runs (9 atoms, 128 k-points, spin-polarised): 22 s (bands at 47 k-points) and 25 s (bands at 80 k-points) on 16 vCPUs (AMD EPYC).", "r²SCAN+U single point with band energies (9 atoms, 16 k-points, bands at 16 k-points, spin-polarised): 21 s on 4 vCPUs (AMD EPYC).", "r²SCAN+U+SOC single point with band energies, 2 runs (9 atoms, 16 k-points): 54 s (bands at 16 k-points) and 4.0 min (with a search for the band edges over many further k-points) on 16 vCPUs (AMD EPYC).", "Together these used 3.0 vCPU-hours."]}}